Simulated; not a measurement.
{"material": "amorphous Ta₇₉La₁₄Al₇ oxide", "nominal_atomic_percent": {"Al": 2.13, "La": 4.26, "O": 69.6, "Ta": 24.01}, "how_its_cells_were_made": "The learned potential PET-MAD-S 1.6 cooled 6 melts of about 99 atoms (starting temperature 4000 to 4500 K) at 88 to 99 K/ps, with its pressure corrected to DFT's, to 45% of their starting temperature, and then to 300 K in a few ps. VASP, in r²SCAN+rVV10 without spin, then relaxed each glass's atoms and volume at 0 K. Springs kept the hot anions from pairing. So fast a quench leaves more disorder than a real glass has, and the composition may really crystallise or unmix.", "cell": "Number 1 of 6. One cell's values scatter about the glass's.", "atoms_in_the_cell": {"Al": 2, "La": 4, "O": 69, "Ta": 24}, "structure": {"method": "A learned potential's quench, last relaxed in r²SCAN+rVV10 by our DFT code.", "cubic_cell_side_angstrom": 11.124, "positions_angstrom": {"Al": [[4.03, 0.99, 6.03], [8.03, 3.89, 7.57]], "La": [[7.53, 4.52, 3.78], [10.29, 3.21, 0.54], [5.2, 6.41, 0.84], [0.79, 7.03, 0.23]], "O": [[2.77, 7.88, 1.2], [3.09, 2.26, 10.3], [0.31, 10.31, 5.16], [3.98, 7.38, 5.29], [7.08, 1.11, 7.49], [0.74, 11.09, 7.94], [2.4, 0.04, 0.7], [5.98, 4.21, 0.2], [0.58, 5.05, 2.0], [6.14, 7.55, 7.13], [6.43, 3.95, 8.37], [0.62, 3.79, 4.3], [3.27, 4.91, 0.9], [10.54, 0.76, 0.87], [6.21, 9.12, 5.03], [10.62, 6.74, 9.02], [8.34, 3.45, 1.68], [7.31, 6.82, 9.85], [2.55, 1.58, 5.32], [5.46, 1.33, 4.97], [4.35, 2.13, 7.32], [7.37, 9.77, 9.78], [10.95, 1.73, 6.14], [2.42, 5.4, 3.64], [5.28, 4.88, 6.04], [1.32, 9.92, 2.6], [5.07, 1.51, 1.04], [1.18, 8.89, 9.98], [4.96, 7.82, 9.96], [8.57, 11.04, 5.76], [9.33, 2.79, 7.91], [7.76, 1.62, 10.77], [9.34, 0.37, 8.86], [0.98, 4.69, 10.44], [10.99, 5.77, 5.89], [3.82, 10.43, 5.94], [7.46, 3.27, 6.0], [3.42, 4.53, 8.74], [0.59, 8.34, 7.25], [8.87, 4.21, 10.13], [6.26, 2.77, 2.82], [0.36, 2.18, 9.77], [10.46, 8.16, 2.09], [3.18, 8.43, 7.69], [3.76, 11.02, 3.05], [0.29, 1.36, 3.49], [1.22, 3.11, 7.69], [9.52, 6.56, 0.32], [9.59, 5.93, 3.31], [8.01, 8.22, 3.67], [9.7, 10.36, 3.34], [3.11, 10.77, 9.07], [8.68, 1.92, 4.29], [7.29, 6.08, 1.94], [5.59, 9.79, 7.89], [5.57, 0.87, 9.63], [8.65, 8.09, 7.45], [7.45, 8.72, 1.38], [2.87, 4.27, 5.94], [4.51, 10.05, 0.37], [4.87, 8.6, 2.56], [0.98, 7.42, 4.02], [1.42, 2.52, 1.42], [8.83, 5.47, 7.72], [5.14, 5.46, 3.37], [6.51, 0.05, 2.94], [3.53, 2.84, 3.09], [7.65, 6.25, 5.39], [9.81, 8.12, 5.3]], "Ta": [[3.99, 5.61, 4.78], [0.23, 5.7, 3.95], [7.33, 1.4, 5.63], [3.27, 9.59, 1.72], [1.47, 2.96, 5.77], [1.71, 9.53, 8.39], [7.45, 0.45, 9.28], [2.32, 4.07, 2.16], [1.94, 3.47, 9.47], [7.75, 7.98, 5.69], [8.94, 5.93, 9.61], [4.77, 3.91, 7.57], [10.34, 7.14, 7.08], [6.76, 2.77, 0.88], [6.52, 9.35, 3.0], [4.58, 8.85, 6.52], [3.96, 0.5, 10.46], [11.03, 9.04, 3.86], [10.68, 1.51, 8.17], [8.69, 7.34, 1.91], [4.83, 1.44, 2.94], [6.36, 8.31, 8.95], [0.89, 0.65, 1.83], [10.1, 0.59, 4.67]]}}, "density": {"method": "The volume that VASP's r²SCAN+rVV10 gave after the learned potential's quench.", "known_error": "It was 4% from the measured density (root mean square) in 45 oxide glasses and dense films.", "g_per_cm3": 7.31}, "thermal_conductivity": {"method": "Calculated by the harmonic theory of Allen and Feldman, in r²SCAN+rVV10 without spin, by our plane-wave PAW DFT code. That relaxed the cell's atoms again at its volume, to 0.003 eV/Å, and found its force constants by perturbation theory, at 500 eV and Γ. They were interpolated to 4×4×4 wavevectors, with the long-ranged forces of the Born charges. A mode's diffusivity sums its couplings to the others by the heat flux, and we gave that sum's delta function a Gaussian's standard deviation of 1.1 meV, which is four spacings of the lower half of the modes. The modes have Bose–Einstein statistics, and the structure is frozen at every temperature. Anharmonicity, the long free paths of sound waves, any electrons' heat and a film's interfaces are left out.", "known_error": "It usually reads low, and it failed its check on films. For about 55 bulk oxide glasses at room temperature, it gave a median 0.8 of the measured value, and 0.65 to 1.1 for eight in ten. About a quarter of those were measured as diffusivities, which we multiplied by our own heat capacities. For 19 oxide and nitride films the median was 0.8 too, but that range was 0.5 to 1.6, and it predicted the changes between one laboratory's films no better than assuming none. In–Zn and In–Ga–Zn oxides read 0.45 to 0.75, and no oxide of Hf or Zr could be checked. Other temperatures are nearly unchecked, and the cold values can be much lower still, as Si₃N₄'s was at 100 K.", "at_300_k_w_per_m_k": 0.639, "along_x_y_and_z_at_300_k_w_per_m_k": [0.688, 0.635, 0.595], "by_temperature_w_per_m_k": {"100 K": 0.349, "150 K": 0.457, "200 K": 0.536, "250 K": 0.595, "300 K": 0.639, "400 K": 0.698, "500 K": 0.733, "600 K": 0.755}}, "dielectric_response": {"method": "Perturbation theory in r²SCAN+rVV10 by our DFT code, on a shifted 2×2×2 mesh, with the ions' part from the harmonic modes at Γ. One soft mode can dominate that part in a cell.", "known_error": "These weren't themselves checked against measurements. In 356 oxide cells both constants were a median 2% above those of a method in VASP, whose static constant erred by about 25% against measured oxides. That one was 1.6 to 1.8 times too high for five of nine films with much La or Zr, and only 0.4 to 0.6 of the four highest measured constants, those of Nb₂O₅, SrTa₂O₆, LaLuO₃ and a bismuth borate.", "electronic_dielectric_constant": 4.09, "static_dielectric_constant": 20.4, "mean_born_charges_e": {"Al": 3.31, "La": 4.68, "O": -2.36, "Ta": 5.74}}, "run_times": ["r²SCAN+rVV10 relaxation, perturbation theory with a field and Allen–Feldman sums in our DFT code (99 atoms): 623 s on 16 vCPUs (AMD EPYC)."]}